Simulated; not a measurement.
{"formula": "Na2ZnSn2S6", "space_group": "Fdd2", "property": "the gap and the moments in a hybrid functional", "method": {"name": "a hybrid functional, starting from the crystal as relaxed in r²SCAN+rVV10", "program": "dft", "settings": {"hybrid": "B3LYP"}, "run_in": "B3LYP", "as_run": ["The DFT code calculated the crystal as relaxed in r²SCAN+rVV10, with no atom moved, in B3LYP, which has 20% exact exchange at every range, with parameters fitted to molecules."], "in_general": "Bands and any moments are made self-consistent in the hybrid from the ground state's magnetic order, with atoms held and without spin–orbit coupling. The less a crystal screens, the more exact exchange it needs. In our tests against 125 nonmagnetic solids' measured gaps, HSE06 was mostly nearer where PBE0 gave under 5 eV, which averaged 0.5 too wide. PBE0 was nearer above. Beyond 6.5 eV both fell short. The DFT code gives the levels and the moments, and our own scripts find the band edges among them."}, "notes": ["The DFT code calculated the crystal as relaxed in r²SCAN+rVV10, with no atom moved, in B3LYP, which has 20% exact exchange at every range, with parameters fitted to molecules."], "structure": {"cell": {"a": 13.008, "b": 23.448, "c": 7.241}, "sites": [["Na", "16b", 0.0785, 0.2005, 0], ["Zn", "8a", 0, 0, 0.2376], ["Sn", "16b", 0.1225, 0.1111, 0.5143], ["S", "16b", 0.0372, 0.4208, 0.5545], ["S", "16b", 0.0547, 0.3629, 0.0762], ["S", "16b", 0.1044, 0.2648, 0.6724]], "relaxed_in": "r²SCAN+rVV10", "starting_structure": "a measured one from the Crystallography Open Database"}, "values": {"band_gap_by_B3LYP_in_eV": 3.1}, "notes_on_the_results": {"notes": ["Band gap (B3LYP): 3.10 eV, direct, at Γ. r²SCAN+rVV10's own gap is 2.18 eV, and direct."]}, "run_times": {"this_calculation": ["B3LYP single point (22 atoms, 24 k-points): 30 s on 32 vCPUs (AMD EPYC)."]}}